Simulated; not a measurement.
{"step": "SiFI* → SiI* + F*", "face": "ZrSi₂(021)", "about": "Part of a network of reactions for the thermal atomic layer deposition of ZrSi2 on itself. The slab was cut from the crystal at rev-vdW-DF2's lattice (a = 3.698, b = 14.789, c = 3.674 Å), and is 8.9 Å thick, with its lowest 56% of atoms held and Si outermost. In rev-vdW-DF2 it had the lowest surface energy, by only 2.8%, of 36 endings of 9 low-index faces that aren't polar, each in its smallest cell, at chemical potentials midway between those of the film's equilibria with its two neighbouring solids. In rev-vdW-DF2's tests of this slab with Cl, CO and an adatom, a finer k-mesh than the energies' moved an energy of adsorption by up to 0.02 eV (1.3%), a wider cell (where the site was the same) by 0.03 eV (2.3%), and more held layers by 0.10 eV (7.1%), where the percentages are of those energies' mean size. By rev-vdW-DF2's static energies this ending would take up more Si even at the film's Si-poor limit, so a lone fragment here binds to a face that would probably be partly covered.", "method": "Plane-wave PAW DFT in our DFT code. rev-vdW-DF2 made the structures and vibrations, from starts that learned potentials proposed, and r²SCAN+rVV10, optB88-vdW and RPBE are single points on those structures. optB88-vdW is close kin to rev-vdW-DF2, so their agreement shows little, and RPBE has no dispersion, so it binds large fragments too weakly. A star marks what is adsorbed. Each fragment is alone in its cell on a clean face, where a film that grows is crowded and rough. Energies are electronic, with no zero-point energy unless they say so. The slab is Zr18Si36, with its lowest 30 atoms held, in a cell of 0.92 nm² by 25 Å, with a dipole correction. Its k-mesh is 2×2 shifted for structures and 3×3 for energies, which are extrapolated from a Gaussian smearing of 0.2 eV. Each energy had a search for lower electronic states. rev-vdW-DF2's also tested for a magnet, and the other methods have spin only where it found one. Wavenumbers are with the slab held still, so by the reduced mass the stretch of a bond to one of its atoms is too low, by up to about half where that atom is much the lighter. Reactants and products are each at their lowest found, and apart, from runs that aren't among those timed here. Atoms count as bonded within 1.22 times the sum of their covalent radii plus 0.1 Å, and hollows of different stacking aren't told apart.", "search": "The learned potential PET-MAD began 18 scans and 40 guesses with the bonds half made, and refined the lowest, which it also tried at 24 other places. Another learned potential climbed from 32 copies of the lowest tops. DFT tried 3 of the lowest paths, and a lower one may exist. Moves between sites and conformers are taken to be faster than the step. One calculator jumped between all these structures, which is the likely cause of any warning on its trajectory's energy.", "known_errors": ["Against 15 barriers of small molecules on Ru, Rh, Ir and NiAl, derived from measurements (three are those of functionals that match molecular beams, one of them RPBE), the mean absolute error was 0.41 eV (46% of the mean size) in rev-vdW-DF2, 0.50 (55%) in r²SCAN+rVV10, 0.35 (39%) in optB88-vdW and 0.16 (18%) in RPBE. On average rev-vdW-DF2 put the 7 from the gas 0.56 eV (77%) too low, the 5 splittings on the surface 0.29 eV (31%) too low and the 3 recombinations 0.28 eV (22%) too high. In rev-vdW-DF2, 29 differences between them of over 0.2 eV (0.87 on average) were 58% off, and 86% had the right sign. So rev-vdW-DF2 missed our pass mark (0.2 eV and 25%, with differences under 50% off and 85% right in sign). RPBE met it. Trends between faces are barely tested. No measured case had a halogen, a precursor or a large ligand, or was on Mo or a silicide.", "A random 162 steps were searched again on PET-MAD alone, about three times as hard and from another seed. In rev-vdW-DF2 its top was over 0.1 eV lower (about 14% of a typical barrier) in 24, and that much higher in 11. Only 10 of the lower ones were converged saddles that lead to the products, and those were at most 0.5 eV lower.", "As a test of the program alone, VASP made r²SCAN+rVV10 single points on the same structures for 1099 steps of smaller fragments without spin. Its barriers differed from our DFT code's by a mean 0.004 eV (0.6% of their mean size), and by at most 0.03."], "outcome": "The top is a saddle that was converged on DFT's forces, with a negative curvature along its mode. DFT relaxations from its two sides gave the structures before and after it. Those could stop at 0.05 eV/Å, so either may be a shelf and no true minimum.", "top_above_the_reactants_eV": {"rev-vdW-DF2": 0.56, "r²SCAN+rVV10": 0.74, "optB88-vdW": 0.58, "RPBE": 0.6, "range": "0.18 eV, 29% of their mean size (0.18 eV without RPBE)"}, "reaction_energy_eV": {"rev-vdW-DF2": -0.38, "r²SCAN+rVV10": -0.4, "optB88-vdW": -0.32, "RPBE": -0.38, "range": "0.08 eV, 22% of their mean size (0.08 eV without RPBE)", "signs": "agree"}, "rates": {"about": "By transition-state theory, at kT/h over the highest in free energy of the top and the two sides, with no tunnelling, diffusion or count of equivalent paths. Where two fragments meet, a constant is per site, and is to be multiplied by both coverages. The adsorbate's atoms vibrate harmonically on a rigid slab, with imaginary modes and those under 50 cm⁻¹ raised to that, which understates the entropy of what is loosely bound.", "°C": [200, 300, 400], "forward": {"rev-vdW-DF2_zero_point_change_to_the_top_eV": -0.03, "rev-vdW-DF2_prefactor_over_the_top_at_300_°C_per_s": "3.1e+12", "log10_rate_constant_per_s": {"rev-vdW-DF2": [6.8, 7.9, 8.6], "r²SCAN+rVV10": [4.9, 6.3, 7.2], "optB88-vdW": [6.6, 7.6, 8.4], "RPBE": [6.4, 7.5, 8.2], "range": [1.9, 1.6, 1.4], "range_without_RPBE": [1.9, 1.6, 1.4]}}, "backward": {"rev-vdW-DF2_zero_point_change_to_the_top_eV": -0.02, "rev-vdW-DF2_prefactor_over_the_top_at_300_°C_per_s": "5.6e+12", "log10_rate_constant_per_s": {"rev-vdW-DF2": [2.9, 4.6, 5.8], "r²SCAN+rVV10": [0.8, 2.9, 4.4], "optB88-vdW": [3.2, 4.9, 6.1], "RPBE": [2.4, 4.3, 5.5], "range": [2.4, 2.0, 1.7], "range_without_RPBE": [2.4, 2.0, 1.7]}}}, "in_rev-vdW-DF2": {"apart": {"SiFI*": "Si to 2 Si and 1 Zr", "F*": "F to 1 Si and 1 Zr", "SiI*": "Si to 3 Si and 2 Zr"}, "along_the_path": {"before": {"eV_against_the_top_on_the_structures_mesh": -0.13, "parting_F1–Si2_Å": 1.75, "bonded": "F to 1 Zr; Si to 2 Si and 2 Zr"}, "top": {"eV_against_the_top_on_the_structures_mesh": 0.0, "parting_F1–Si2_Å": 2.18, "bonded": "F to 1 Zr; Si to 3 Si and 2 Zr"}, "after": {"eV_against_the_top_on_the_structures_mesh": -0.15, "parting_F1–Si2_Å": 2.87, "bonded": "F to 1 Zr; Si to 3 Si and 2 Zr"}}, "at_the_top": {"bonds_to_the_slab_Å": {"F1–Zr(s)": [2.1], "Si2–Si(s)": [2.41, 2.51, 2.85], "Si2–Zr(s)": [2.89, 3.0]}, "own_bonds_Å": {"F1–Si2": 2.18, "Si2–I3": 2.48}, "bader_charge_e": -0.69, "bader_charges_e": {"F1": -0.78, "Si2": 0.5, "I3": -0.41}, "work_function_eV": {"clean": 4.95, "with_it": 5.19}, "d_band_centre_of_the_bonded_atoms_when_clean_eV": 1.31, "largest_move_of_a_slab_atom_Å": 0.22, "wavenumbers_cm-1": "143i 20 41 93 148 172 227 375 414", "structure_Å": "F1 0.00 0.00 1.18; Si2 0.10 -2.13 0.74; I3 -0.08 -2.58 3.18; Zr(s) -0.26 0.23 -0.89; Si(s) 0.37 -2.36 -2.08; Zr(s) -2.22 -2.77 -1.04; Si(s) 2.05 -1.42 -0.49; Si(s) 0.05 -4.32 -0.49"}}, "run_times": ["a search for a fragment's poses with the learned potential PET-MAD (57 atoms): 293 s on 16 vCPUs (AMD EPYC).", "a search for a step's saddles with the learned potential PET-MAD (57 atoms): 328 s on 16 vCPUs (Intel Xeon).", "rev-vdW-DF2 search for a saddle and its ends in our DFT code, with the learned potential PET-MAD choosing the steps (57 atoms): 262 s on 16 vCPUs (AMD EPYC).", "rev-vdW-DF2 relaxation of a slab in our DFT code (54 atoms): 18 s on 16 vCPUs (AMD EPYC).", "rev-vdW-DF2 single point on a slab in our DFT code, with a search for lower electronic states, 3 runs (54 to 57 atoms): 11 to 132 s each on 16 vCPUs (AMD EPYC).", "r²SCAN+rVV10 single point on a slab in our DFT code, with a search for lower electronic states, 2 runs (54 to 57 atoms): 86 to 105 s each on 16 vCPUs (AMD EPYC, Intel Xeon).", "optB88-vdW single point on a slab in our DFT code, with a search for lower electronic states, 2 runs (54 to 57 atoms): 50 to 104 s each on 16 vCPUs (Intel Xeon).", "RPBE single point on a slab in our DFT code, with a search for lower electronic states, 2 runs (54 to 57 atoms): 16 to 25 s each on 16 vCPUs (AMD EPYC).", "searches for saddles and their ends with a learned potential, and not DFT (57 atoms): 20 s on one shared H100.", "rev-vdW-DF2 force constants of an adsorbate by finite differences in our DFT code (57 atoms): 689 s on 16 vCPUs (Intel Xeon)."]}